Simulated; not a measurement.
{"formula": "Y4RhAl", "space_group": "F-43m", "property": "surface energy and work function", "of": {"face": "(1 1 0)", "terminations": ["4 Y, with Y at 0.12 Å beneath it as cut", "Al, with Y6Rh2Al2 at 1.48 Å beneath it as cut"]}, "method": {"name": "r²SCAN on a slab", "program": "dft", "known_error": "In our r²SCAN tests, work functions were 0.2 eV too low on average and up to 0.7 (37 faces of 16 crystals), and five elements' mean surface energies within 21% of measurement; compounds' are untested."}, "notes": ["The surface stress is rough: in our test on one face of a metal, it went from 0.8 to 1.9 N/m with the mesh and the thickness.", "The slab's two sides differ, so its energy and stress are their means, and any pair of numbers is in the order of the terminations.", "The slab is bare and stoichiometric. A learned potential (PET-OMat) chose its cut and starting positions, from which r²SCAN relaxed it, with its middle held. A reconstruction may have been missed, and no other thickness was tried."], "structure": {"cell": {"a": 13.52}, "sites": [["Y", "16e", 0.1015, 0.1015, 0.1015], ["Y", "24f", 0.3126, 0, 0], ["Y", "24g", 0.5574, 0.25, 0.25], ["Rh", "16e", 0.8921, 0.8921, 0.8921], ["Al", "16e", 0.3275, 0.3275, 0.3275]], "relaxed_in": "r²SCAN", "starting_structure": "a calculated one from the Materials Cloud three-dimensional crystals database, as copied in the data set Massive Atomic Diversity", "slab": {"atoms": 72, "thickness_A": 14.3, "surface_cell": {"a": 9.56, "b": 13.52, "gamma": 90.0}}}, "values": {"mean_surface_energy_J_per_m2": 1.27, "work_function_eV": [3.15, 3.29], "mean_tensile_surface_stress_averaged_over_directions_N_per_m": 0.8, "outer_atoms_move_out_from_slab_middle_A": [{"Y": -0.15}, {"Al": -0.42}]}, "ground_state": {"method": "r²SCAN", "program": "dft", "energy_above_hull_meV_per_atom": 0, "magnetic_order": "none"}, "notes_on_the_results": {"notes": ["The cut breaks 20.1 Y–Y (3.45 to 3.68 Å), 10.1 Y–Al (3.31 to 3.44 Å) and 7.7 Y–Rh (2.80 to 3.45 Å) bonds per nm², for the two new faces together.", "Another cut of this face gives 1.25 J/m², as the mean of its two sides."]}, "run_times": {"this_property": ["The learned potential PET-OMat, first guess at the structure, which DFT may not use (24 atoms): 11 s on 4 vCPUs (Intel Xeon).", "The learned potential PET-OMat, screening and relaxations of candidate slabs, 4 runs: from 70 s (at most 112 atoms, 1 face) to 3.5 min (at most 112 atoms, 8 faces) on 16 vCPUs (AMD EPYC), summing to 8.1 min.", "r²SCAN relaxation in a fixed cell, 6 runs (cell with vacuum): from 37 s (48 atoms, 16 k-points, 5 steps) to 3.6 min (72 atoms, 12 k-points, 7 steps) on 16 vCPUs (AMD EPYC), summing to 11 min.", "r²SCAN single point, 9 runs: from 48 s (48 atoms, 36 k-points, cell with vacuum) to 3.4 min (72 atoms, 24 k-points, cell with vacuum) on 16 vCPUs (AMD EPYC), summing to 14 min.", "Together these used 9.0 vCPU-hours.", "These runs were for 6 cuts of its faces together."]}}